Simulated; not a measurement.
{"formula": "Sc5TiCo6", "space_group": "Cmmm", "property": "magnetocrystalline anisotropy and orbital moments", "method": {"name": "r²SCAN with spin–orbit coupling, in the projected form, by second variation, summed by tetrahedra, without the spins' canting", "program": "dft", "known_error": "On 20 ferromagnetic metals in our tests, given their measured structures and orders, it had the measured easy direction for 16 and the anisotropy constant within a factor of two for 10, but another order can reverse its sign. r²SCAN has no unique form for spins that can tilt. On 60 random magnets with small cells, in the DFT code but with smearing, older PAW data and coarser k-meshes, the spin–orbit part in its multicollinear form, which we trust less, differed from the projected form's by a median of 21%, and had the other sign for 6."}, "notes": ["In the calculated order, spins are opposed in all of the Co2–Ti pairs at 2.61 Å and in all of the Co1–Ti pairs at 2.65 Å. An element's sites are numbered as they come in the structure. The real crystal's pattern can be another.", "The anisotropy is for 0 K, and includes the dipolar energy. We haven't tested the orbital moments against measurements.", "The remaining notes are on the crystal's structure and ground state.", "r²SCAN puts the magnetic metals Cr, Fe and Co too low in energy beside many of their compounds, so one that has been made can seem unstable, most of all where that element is among its competing phases.", "r²SCAN can give a metal moments that are too large, or that the real one lacks, and can choose the wrong order."], "caution": "Some of these results are doubtful; see the notes after them.", "values": {"anisotropy_constant_MJ_per_m3": 0.0051, "anisotropy_energy_meV_per_magnetic_atom": 0.0008, "easy_axis": "a", "hard_axis": "c", "direction_is_clear_of_the_k_point_error": false, "spin_magnetisation_T": 0.12, "orbital_moments_μB": {"spins along a": {"Sc1": -0.009, "Sc2": -0.009, "Sc3": -0.009, "Ti": -0.017, "Co1": 0.04, "Co2": 0.04}, "spins along b": {"Sc1": -0.009, "Sc2": -0.009, "Sc3": -0.008, "Ti": -0.018, "Co1": 0.042, "Co2": 0.039}}}, "structure": {"cell": {"a": 4.398, "b": 13.204, "c": 6.227}, "sites": [["Sc", "2a", 0, 0, 0], ["Sc", "4i", 0, 0.3329, 0], ["Sc", "4j", 0, 0.3335, 0.5], ["Ti", "2d", 0, 0, 0.5], ["Co", "4l", 0, 0.5, 0.2631], ["Co", "8n", 0, 0.1613, 0.2566]], "relaxed_in": "r²SCAN", "starting_structure": "a calculated one from the Alexandria database"}, "ground_state": {"method": "r²SCAN", "program": "dft", "energy_above_hull_meV_per_atom": 7, "magnetic_order": "ferrimagnetic"}, "notes_on_the_results": {"notes": ["Spin–orbit coupling is added to the collinear state by second variation. In r²SCAN the spin moments within atomic spheres are Sc1 −0.34, Sc2 −0.36, Sc3 −0.33, Ti −0.72, Co1 1.20, Co2 1.18 μB. The magnetic atoms are taken to be those of Ti, Co1 and Co2.", "The easiest direction comes out as a. Spins along b cost 0.0008 meV per magnetic atom more, and along c, the hardest, 0.0024. The barrier between the first two is K = 0.0051 MJ/m³, to within about 0.0072 from the k-points and how they are summed. K is too near its error, so which direction is easier isn't settled.", "In meV per magnetic atom, the energy along b less that along a is made of +0.0009 from spin–orbit coupling in second variation with smearing, −0.0001 from removing the smearing and +0.0000 from the dipolar fields between the atoms (without a sample's shape). Half the change in each element's spin–orbit energy is Sc −0.0001, Ti +0.0001, Co +0.0008. That splits what two elements cause together equally between them, and would add up to the first part if second order were exact.", "Orbital moments are means over a site's atoms, projected on orthogonalised (Löwdin) atomic orbitals, in second variation, and positive where parallel to the atom's spin.", "The anisotropy field 2|K|/M would be 0.109 T and the hardness 0.69, but no field, magnetic hardness or energy product is given as a value, since K's sign isn't settled.", "The dipolar part is summed over the spin density of the run without spin–orbit coupling. It leaves out each atom's field on itself, taking an atom to be all the points that lie nearest to it. With touching spheres as the atoms, it would be +0.0001 meV per magnetic atom, in place of +0.0000.", "In its projected form, r²SCAN sees the spin density only along the direction that is being tested, so a tilt of the spins away from that direction has no exchange field. Symmetry lets the spins cant when they lie along some of these directions. The projected form leaves out the energy of that canting, which can exceed the whole anisotropy, and reverse its sign.", "The finest k-mesh has 2,400 points. The directions' energies are summed on it by tetrahedra, which have no smearing but converge more slowly with the k-mesh. The density, the spin and orbital moments and the elements' shares have a Gaussian smearing of 0.1 eV. The PAW data and the cutoff, of 561 eV, are the defaults of the DFT code."]}, "run_times": {"this_property": ["r²SCAN single point (12 atoms, 300 k-points, spin-polarised): 24 s on 8 vCPUs (Intel Xeon).", "NumPy and SciPy, dipolar sum over the spin density: 4 s on 8 vCPUs (Intel Xeon).", "r²SCAN single point with force-theorem magnetic anisotropy, continued from the converged state (12 atoms, 300 k-points, 2,400-point k-mesh for the non-self-consistent bands, spin-polarised): 3.7 min on 8 vCPUs (Intel Xeon).", "Together these used 33 vCPU-minutes."]}}